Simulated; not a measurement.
{"material": "Tm on AlN(10-10)", "family": "contacts to nitride semiconductors", "design": {"semiconductor": "AlN", "face": "(10-10)", "contact": "Tm"}, "name": "Tm on AlN(10-10)", "semiconductor": "AlN", "semiconductor_face": "(10-10)", "contact": "Tm", "contact_structure": "hcp", "contact_space_group": "P6_3/mmc", "spin": "none, so any magnetic order is left out", "terminating_element": null, "segregated_element": null, "method": "Periodic cells of alternating semiconductor and contact, each with two interfaces and its own orientation of the contact, which takes the strain. The learned potential PET-MAD chose each cell's endings and arrangement. Our DFT code then relaxed all but the semiconductor's middle in r²SCAN (PAW, 480 eV). That build's own runs of the bulk crystals set its energies and levels against tables of the crystals' lattices, energies of formation and HSE06 band edges. Those tables and the comparison with measurements were made beforehand, with older builds of our DFT code. A barrier joins r²SCAN's Fermi level to the bulk's HSE06 band edges through the electrostatic potential in that middle, with spin–orbit coupling in the valence edge. It and the interface energy are means of the cell's two interfaces. The interface energy is against the bulk semiconductor and the strained contact, whose strain energy is r²SCAN's, at the chemical potentials given, which are in the middle of any range that is left free, and against the pure element for any added atoms. What any stress in that crystal adds to their difference is taken out. The comparison with measurements doesn't test that strain energy. The interface energy with no reservoir has each cell at the potentials that favour it least, of those that the two crystals allow. A relaxation has settled once its forces are under 0.12 eV/Å and the next step promises under 0.03 eV, or once they are under 0.35 eV/Å and two steps have gained under 0.03 eV.", "check_against_measurements": {"summary": "This method failed its comparison with measurements on such contacts. Against published electron barriers of 13 contacts on GaN and AlN, it was 1.16 eV off (root mean square), though studies of n-type and p-type layers differ by more than that among themselves. Within one study, the difference between two contacts was 1.00 eV off, which is worse than the 0.42 eV of predicting none. AlGaN₂, BN, most compounds and interface energies are unchecked. That comparison came before the search was made to favour stoichiometric faces, and a rerun of most of its cases was still worse than predicting none. The calculated gaps of GaN and AlN are 3.15 and 5.61 eV, against a measured 3.43 (Liu et al., MRS Proceedings) and 6.02 (Physical Review B 82, 075208, 2010). So these values are this method's, and aren't known to be a real contact's.", "properties": {}}, "notes": ["with one cell, the barrier is that of the arrangement found, and another search could give a different one", "the 4f electrons of Tm are held in the core, as for a trivalent atom", "every interface is clean and at 0 K; the search lets the outer 3 to 4 Å of each crystal mix, which for a reactive metal can take up most or all of the contact, as that may be only 11 Å thick", "the search is short and can miss the lowest arrangement, and the barriers have no image lowering or band bending", "the k-mesh is shifted to leave out the zone's centre, so states at a band's very edge aren't sampled; a negative barrier means that the Fermi level lies in the band, and its size is rough", "VASP supplied the band edges' small steps from the k-mesh to the true extrema, and the spin–orbit shift", "the learned potential was given Y in place of Tm", "in choosing the cells, any more or less N than a stoichiometric face has was priced at whichever end of the semiconductor's range of chemical potentials favours it least"], "electron_barrier_eV": 1.92, "hole_barrier_eV": 3.69, "hse06_band_gap_eV": 5.61, "interface_energy_J_per_m2": 0.64, "interface_energy_with_no_reservoir_J_per_m2": 1.06, "values_are": "means over the cells", "cells_without_a_result": 0, "barrier_standard_error_eV": 0.27, "barrier_standard_error_is": "from the 0.27 eV by which such a contact's cells usually scatter", "chemical_potentials_against_the_elements_eV": {"Al": -1.63, "N": -1.63, "Tm": 0.0}, "cells": [{"contact_face": "(0001)", "contact_strains_percent": [0.8, -6.9], "area_angstrom2": 30.9, "formula": "Al36N37Tm18", "electron_barrier_eV": 1.92, "hole_barrier_eV": 3.69, "interface_energy_J_per_m2": 0.64, "k_mesh": [6, 6, 1], "largest_force_eV_per_angstrom": 0.05, "relaxation_settled": true, "thickest_mixed_layer_angstrom": 0.0, "contact_atoms": 18, "contact_atoms_over_3.6_angstrom_from_the_semiconductors": 11, "structure_from_the_learned_potential": {"lattice_angstrom": [[3.106, 4.974, 0.0], [-3.106, 4.974, 0.0], [-0.523, 0.648, 42.124]], "species": ["Tm", "Tm", "Tm", "Tm", "Tm", "N", "Tm", "N", "N", "Al", "Al", "N", "Al", "N", "Al", "N", "Al", "Al", "N", "N", "N", "Al", "Al", "Al", "N", "Al", "N", "Al", "N", "Al", "N", "Al", "N", "Al", "N", "Al", "N", "Al", "N", "Al", "N", "Al", "N", "Al", "N", "Al", "N", "Al", "N", "Al", "N", "Al", "N", "Al", "N", "Al", "N", "Al", "N", "Al", "N", "Al", "N", "Al", "Al", "N", "N", "Al", "N", "Al", "N", "Al", "N", "Al", "N", "Al", "Al", "N", "N", "Tm", "Tm", "Tm", "Tm", "Tm", "Tm", "Tm", "Tm", "Tm", "Tm", "Tm", "Tm"], "cartesian_positions_angstrom": [[0.479, 8.463, -16.772], [0.485, 2.08, -16.749], [0.726, 5.279, -16.558], [-1.719, 5.242, -14.23], [1.515, 3.49, -13.256], [0.136, 5.26, -13.085], [1.553, 6.955, -13.074], [-0.002, 8.009, -11.3], [-0.005, 3.041, -11.276], [0.038, 9.931, -11.224], [-0.045, 4.944, -11.212], [1.544, 5.58, -10.368], [-1.558, 7.436, -10.324], [-1.55, 5.545, -10.313], [1.554, 7.491, -10.259], [1.554, 3.077, -8.552], [1.553, 4.975, -8.519], [-1.554, 4.98, -8.488], [-1.555, 3.088, -8.507], [0.005, 5.57, -7.634], [-0.006, 0.599, -7.634], [-0.007, 7.467, -7.611], [0.006, 2.495, -7.612], [0.002, 4.986, -5.816], [0.002, 3.088, -5.841], [-0.002, 0.013, -5.816], [-0.002, 8.062, -5.841], [-1.553, 2.501, -4.931], [1.553, 5.576, -4.931], [1.553, 2.501, -4.931], [-1.553, 5.576, -4.931], [1.553, 4.988, -3.138], [1.553, 3.089, -3.138], [-1.553, 4.988, -3.138], [-1.553, 3.089, -3.138], [0.0, 2.501, -2.242], [0.0, 0.602, -2.242], [0.0, 7.475, -2.242], [0.0, 5.576, -2.242], [0.0, 0.014, -0.448], [0.0, 8.062, -0.448], [0.0, 4.988, -0.448], [0.0, 3.089, -0.448], [1.553, 2.501, 0.448], [-1.553, 5.576, 0.448], [-1.553, 2.501, 0.448], [1.553, 5.576, 0.448], [-1.553, 4.988, 2.242], [-1.553, 3.089, 2.242], [1.553, 4.988, 2.242], [1.553, 3.089, 2.242], [0.0, 7.475, 3.138], [0.0, 5.576, 3.138], [0.0, 2.501, 3.138], [0.0, 0.602, 3.138], [0.0, 4.988, 4.931], [0.0, 3.089, 4.931], [0.0, 0.014, 4.931], [0.0, 8.062, 4.931], [-1.555, 2.502, 5.816], [1.551, 5.577, 5.84], [1.555, 2.501, 5.816], [-1.551, 5.577, 5.841], [-1.547, 4.985, 7.615], [1.549, 4.984, 7.614], [1.559, 3.087, 7.631], [-1.557, 3.088, 7.632], [0.001, 2.491, 8.482], [0.0, 0.602, 8.513], [0.001, 7.467, 8.511], [0.001, 5.567, 8.559], [0.003, 9.994, 10.278], [0.0, 3.048, 10.302], [0.004, 4.934, 10.328], [0.001, 8.088, 10.343], [-1.573, 7.431, 11.209], [1.573, 7.433, 11.211], [-1.549, 5.521, 11.287], [1.554, 5.524, 11.295], [-0.008, 9.25, 13.106], [-0.024, 5.849, 13.281], [-0.025, 2.592, 14.017], [1.248, 4.345, 16.487], [1.067, 7.604, 16.532], [-1.878, 5.845, 16.523], [0.065, 5.932, 19.501], [0.081, 9.254, 19.52], [0.079, 2.608, 19.45], [-1.91, 5.928, 22.558], [1.148, 4.273, 22.455], [1.171, 7.556, 22.455]]}, "structure_relaxed_in_r2scan": {"lattice_angstrom": [[3.106, 4.974, 0.0], [-3.106, 4.974, 0.0], [-0.243, 0.598, 41.13]], "species": ["Tm", "Tm", "Tm", "Tm", "Tm", "N", "Tm", "N", "N", "Al", "Al", "N", "Al", "N", "Al", "N", "Al", "Al", "N", "N", "N", "Al", "Al", "Al", "N", "Al", "N", "Al", "N", "Al", "N", "Al", "N", "Al", "N", "Al", "N", "Al", "N", "Al", "N", "Al", "N", "Al", "N", "Al", "N", "Al", "N", "Al", "N", "Al", "N", "Al", "N", "Al", "N", "Al", "N", "Al", "N", "Al", "N", "Al", "Al", "N", "N", "Al", "N", "Al", "N", "Al", "N", "Al", "N", "Al", "Al", "N", "N", "Tm", "Tm", "Tm", "Tm", "Tm", "Tm", "Tm", "Tm", "Tm", "Tm", "Tm", "Tm"], "cartesian_positions_angstrom": [[0.268, 8.486, -16.467], [0.261, 2.131, -16.416], [0.583, 5.325, -16.398], [-1.645, 5.292, -14.109], [1.597, 3.585, -13.267], [0.198, 5.299, -13.029], [1.61, 6.939, -13.114], [-0.01, 8.046, -11.296], [-0.012, 3.038, -11.259], [0.032, 9.97, -11.225], [-0.023, 4.946, -11.209], [1.544, 5.597, -10.326], [-1.556, 7.443, -10.349], [-1.539, 5.552, -10.292], [1.537, 7.508, -10.282], [1.554, 3.085, -8.542], [1.555, 4.987, -8.533], [-1.551, 4.989, -8.5], [-1.557, 3.096, -8.5], [0.006, 5.576, -7.619], [-0.003, 0.604, -7.622], [-0.007, 7.474, -7.622], [0.005, 2.502, -7.626], [0.002, 4.987, -5.827], [0.002, 3.088, -5.83], [-0.002, 0.015, -5.828], [-0.002, 8.063, -5.829], [-1.553, 2.501, -4.931], [1.553, 5.576, -4.931], [1.553, 2.501, -4.931], [-1.553, 5.576, -4.931], [1.553, 4.988, -3.138], [1.553, 3.089, -3.138], [-1.553, 4.988, -3.138], [-1.553, 3.089, -3.138], [0.0, 2.501, -2.242], [0.0, 0.602, -2.242], [0.0, 7.475, -2.242], [0.0, 5.576, -2.242], [0.0, 0.014, -0.448], [0.0, 8.062, -0.448], [0.0, 4.988, -0.448], [0.0, 3.089, -0.448], [1.553, 2.501, 0.448], [-1.553, 5.576, 0.448], [-1.553, 2.501, 0.448], [1.553, 5.576, 0.448], [-1.553, 4.988, 2.242], [-1.553, 3.089, 2.242], [1.553, 4.988, 2.242], [1.553, 3.089, 2.242], [0.0, 7.475, 3.138], [0.0, 5.576, 3.138], [0.0, 2.501, 3.138], [0.0, 0.602, 3.138], [0.0, 4.988, 4.931], [0.0, 3.089, 4.931], [0.0, 0.014, 4.931], [0.0, 8.062, 4.931], [-1.556, 2.501, 5.826], [1.551, 5.576, 5.83], [1.555, 2.501, 5.827], [-1.551, 5.576, 5.83], [-1.547, 4.988, 7.625], [1.547, 4.987, 7.624], [1.556, 3.09, 7.618], [-1.562, 3.091, 7.618], [-0.004, 2.498, 8.491], [-0.001, 0.609, 8.5], [-0.003, 7.482, 8.539], [0.001, 5.578, 8.544], [0.001, 10.011, 10.288], [-0.009, 3.053, 10.272], [0.003, 4.942, 10.336], [-0.008, 8.104, 10.334], [-1.594, 7.467, 11.242], [1.57, 7.475, 11.247], [-1.546, 5.532, 11.283], [1.551, 5.539, 11.299], [-0.065, 9.305, 13.108], [-0.046, 5.926, 13.208], [-0.006, 2.695, 14.055], [1.391, 4.429, 16.331], [1.076, 7.618, 16.437], [-1.75, 5.84, 16.321], [0.088, 5.945, 19.211], [0.154, 9.313, 19.199], [0.184, 2.623, 18.928], [-1.834, 5.932, 22.158], [1.246, 4.235, 21.868], [1.322, 7.561, 21.828]]}}], "notes_on_the_results": {"notes": ["a thin film of so reactive a metal may not keep the strain whose energy is taken out of the interface energy, and that strain energy is worth about 0.2 J/m², or 28% of the interface energy", "the search could add or remove atoms at the chemical potentials given, as if from a reservoir, and the interface energy includes what that gained; had the two crystals been their only source, with pure elements left over, the same cells would give 1.06 J/m², or less if those elements reacted in turn", "the learned potential has this contact's own cell up to 4% from r²SCAN's, so its choice of cells is less sure", "the bulk lattices, and any relaxation that isn't's, with its printed forces, are from older builds, which hold a lanthanide's 4f shell in the core by other PAW files: pslibrary's, with an added f projector"]}, "run_times": ["structure search with the learned potential PET-MAD (91 atoms): 423 s on 16 vCPUs (AMD EPYC).", "r²SCAN relaxation in our DFT code (91 atoms): 321 s on 16 vCPUs (AMD EPYC).", "r²SCAN single point of a contact's cell in our DFT code (91 atoms): 54 s on 16 vCPUs (AMD EPYC).", "r²SCAN single point of the bulk semiconductor in our DFT code (4 atoms): 5 s on 16 vCPUs (Intel Xeon).", "r²SCAN single points of the bulk references in our DFT code (4 atoms): 5 s on 8 vCPUs (AMD EPYC).", "r²SCAN single points of the bulk references in our DFT code, 3 runs (1 to 2 atoms): 4 to 7 s each on 16 vCPUs (AMD EPYC).", "r²SCAN relaxation of the bulk contact, strained and unstrained, in our DFT code (2 atoms): 29 s on 4 vCPUs (AMD EPYC)."]}